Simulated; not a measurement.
{"series": "Loss of a proton from M(II) with 2 × 5-aminotetrazolate, at a net charge of 0", "what_changes": "the element M", "about": "These values are gathered from the members' own records, and the series may have further members that aren't given here. A pair of members is compared in the methods that have both. The methods disagree on it if two put it in opposite orders, each by more than any stated margin, and it's otherwise too close to tell if one is within that margin. Signs are counted likewise. A percentage is null where the mean size is within the margin. Agreement between methods doesn't show that they're right.", "quantities": [{"quantity": "pKa, with 12 outer waters", "methods_and_checks": ["Single points in def2-TZVPD and SMD water, with any CCSD(T) in a local approximation (DLPNO) and near its basis limit, on B3LYP-D4's structures and vibrations of the lowest forms that a learned potential proposed, at 25 °C. Any CCSD(T) has ωB97M-V's outer waters. All methods share their arrangements, which scatter by about 6 kJ/mol a solute, so small differences between members may be chance. Against 183 pKa values of complexes and oxoacids that were measured, or follow from measured constants, ωB97M-V's values with 12 outer waters were 1.6 powers of ten off on average (26% of their mean size), with a mean error of −0.3. The other methods' average misses were: PBE0-D3(BJ) 2.2, r²SCAN-D4 2.6, CCSD(T) 2.1 (on 81). Between like-charged cases that differ only in the ion or the ligand, the 1548 changes were off by 55% of their measured mean size, and 90% of the 1221 of a power of ten or more had the right sign. Within one oxidation state, the 563 changes were off by 80% of their measured mean size, and 85% of the 362 of a power of ten or more had the right sign. The check of ωB97M-V, whose marks were 2 powers of ten, 50% and 85%, was missed. "], "members": [{"member": "Co", "note": "[Co(CH₂N₅)₂(H₂O)₄] ⇌ [Co(CH₂N₅)₂(OH)(H₂O)]⁻ + 2 H₂O + H⁺.", "ωB97M-V": 11.7, "PBE0-D3(BJ)": 5.8, "r²SCAN-D4": 6.8}, {"member": "Ni", "note": "[Ni(CH₂N₅)₂(H₂O)₄] ⇌ [Ni(CH₂N₅)₂(OH)(H₂O)₃]⁻ + H⁺. Its record lists a doubt.", "ωB97M-V": 9.5, "PBE0-D3(BJ)": 9.6, "r²SCAN-D4": 8.5}, {"member": "Cu", "note": "[Cu(CH₂N₅)₂(H₂O)₃] ⇌ [Cu(CH₂N₅)₂(OH)(H₂O)₂]⁻ + H⁺.", "ωB97M-V": 6.9, "PBE0-D3(BJ)": 5.3, "r²SCAN-D4": 4.7}, {"member": "Zn", "note": "[Zn(CH₂N₅)₂(H₂O)₄] ⇌ [Zn(CH₂N₅)₂(OH)(H₂O)]⁻ + 2 H₂O + H⁺.", "ωB97M-V": 8.9, "PBE0-D3(BJ)": 4.7, "r²SCAN-D4": 6.4}], "agreement": {"margin": 0.5, "all methods": {"on_each_member's_sign": {"agree": 4, "disagree": 0}, "on_each_pair's_order": {"agree": 2, "disagree": 2, "too_close_to_tell": 2}}, "PBE0-D3(BJ) against ωB97M-V": {"on_each_member's_sign": {"agree": 4, "disagree": 0}, "on_each_pair's_order": {"agree": 3, "disagree": 2, "too_close_to_tell": 1}, "mean_difference": -2.9, "mean_absolute_difference_as_percent_of_the_mean_size": 31.9, "mean_absolute_difference_in_changes_between_members_as_percent_of_their_mean_size": 137.3}, "r²SCAN-D4 against ωB97M-V": {"on_each_member's_sign": {"agree": 4, "disagree": 0}, "on_each_pair's_order": {"agree": 4, "disagree": 1, "too_close_to_tell": 1}, "mean_difference": -2.65, "mean_absolute_difference_as_percent_of_the_mean_size": 28.6, "mean_absolute_difference_in_changes_between_members_as_percent_of_their_mean_size": 80.0}}}, {"quantity": "pKa, with no outer waters", "methods_and_checks": ["Single points in def2-TZVPD and SMD water, with any CCSD(T) in a local approximation (DLPNO) and near its basis limit, on B3LYP-D4's structures and vibrations of the lowest forms that a learned potential proposed, at 25 °C. Each species' form was chosen by ωB97M-V, allowing for outer waters, and so needn't be its lowest without them, or in another method. Against 184 pKa values of complexes and oxoacids that were measured, or follow from measured constants, ωB97M-V's values with no outer waters were 3.7 powers of ten off on average (61% of their mean size), with a mean error of −1.6. The other methods' average misses were: PBE0-D3(BJ) 3.7, r²SCAN-D4 3.6, LC-ωPBE-D3(BJ) 3.8, CCSD(T) 4.3 (on 98). Between like-charged cases that differ only in the ion or the ligand, the 1583 changes were off by 91% of their measured mean size, and 87% of the 1256 of a power of ten or more had the right sign. Within one oxidation state, the 564 changes were off by 118% of their measured mean size, and 85% of the 363 of a power of ten or more had the right sign. The check of ωB97M-V, whose marks were 2 powers of ten, 50% and 85%, was missed. "], "members": [{"member": "Co", "note": "[Co(CH₂N₅)₂(H₂O)₄] ⇌ [Co(CH₂N₅)₂(OH)(H₂O)]⁻ + 2 H₂O + H⁺.", "ωB97M-V": 7.8, "PBE0-D3(BJ)": 8.5, "r²SCAN-D4": 7.7, "LC-ωPBE-D3(BJ)": 7.8}, {"member": "Ni", "note": "[Ni(CH₂N₅)₂(H₂O)₄] ⇌ [Ni(CH₂N₅)₂(OH)(H₂O)₃]⁻ + H⁺. Its record lists a doubt.", "ωB97M-V": 13.5, "PBE0-D3(BJ)": 15.2, "r²SCAN-D4": 14.1, "LC-ωPBE-D3(BJ)": 15.8}, {"member": "Cu", "note": "[Cu(CH₂N₅)₂(H₂O)₃] ⇌ [Cu(CH₂N₅)₂(OH)(H₂O)₂]⁻ + H⁺.", "ωB97M-V": 7.3, "PBE0-D3(BJ)": 9.1, "r²SCAN-D4": 6.8, "LC-ωPBE-D3(BJ)": 9.5}, {"member": "Zn", "note": "[Zn(CH₂N₅)₂(H₂O)₄] ⇌ [Zn(CH₂N₅)₂(OH)(H₂O)]⁻ + 2 H₂O + H⁺.", "ωB97M-V": 4.8, "PBE0-D3(BJ)": 6.5, "r²SCAN-D4": 6.8, "LC-ωPBE-D3(BJ)": 5.2}], "agreement": {"margin": 0.5, "all methods": {"on_each_member's_sign": {"agree": 4, "disagree": 0}, "on_each_pair's_order": {"agree": 4, "disagree": 1, "too_close_to_tell": 1}}, "PBE0-D3(BJ) against ωB97M-V": {"on_each_member's_sign": {"agree": 4, "disagree": 0}, "on_each_pair's_order": {"agree": 5, "disagree": 0, "too_close_to_tell": 1}, "mean_difference": 1.47, "mean_absolute_difference_as_percent_of_the_mean_size": 17.7, "mean_absolute_difference_in_changes_between_members_as_percent_of_their_mean_size": 12.4}, "r²SCAN-D4 against ωB97M-V": {"on_each_member's_sign": {"agree": 4, "disagree": 0}, "on_each_pair's_order": {"agree": 4, "disagree": 0, "too_close_to_tell": 2}, "mean_difference": 0.5, "mean_absolute_difference_as_percent_of_the_mean_size": 9.6, "mean_absolute_difference_in_changes_between_members_as_percent_of_their_mean_size": 30.8}, "LC-ωPBE-D3(BJ) against ωB97M-V": {"on_each_member's_sign": {"agree": 4, "disagree": 0}, "on_each_pair's_order": {"agree": 5, "disagree": 0, "too_close_to_tell": 1}, "mean_difference": 1.23, "mean_absolute_difference_as_percent_of_the_mean_size": 14.7, "mean_absolute_difference_in_changes_between_members_as_percent_of_their_mean_size": 32.7}}}]}